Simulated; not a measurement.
{"formula": "Dy6Ni2Ga", "space_group": "Immm", "property": "optical response and colour of a metal", "method": {"name": "r²SCAN", "program": "our DFT code", "known_error": "In our tests on 21 metals, its reflectance near 633 nm missed the measured one by 4 percentage points in the median, but by 19 to 28 in copper, TiN and AuAl₂, and in an earlier test by 38 in VN."}, "notes": ["The spectrum is that of independent particles, without local fields or spin–orbit coupling. The free electrons' damping isn't calculated, but taken as 0.1 eV. The transitions between bands are smeared by 0.1 eV, and their lifetimes, which would smooth peaks and dips, are left out.", "A reflectance is a flat surface's at normal incidence, and the colour is that of its mirror reflection in daylight. They and ε are means over polarisations. The film is free-standing and has that mean ε, and the sunlight is AM1.5G. The sphere is far smaller than the wavelength, and a value for a range is a mean over photon energy.", "The 4f electrons of Dy are held in the core, so every transition from or to them is missing.", "The lowest plasmon is taken as the first energy at which ε₁ rises through zero with an ε₂ under 2, or under 5 if that zero is sharp. The strongest peak of energy loss can lie far higher. Over 8 eV ε₁ often grazes zero, so the plasmon can be many eV wide, and another zero could have counted. Its energy hasn't been tested against measurement.", "The remaining notes are on the crystal's structure and ground state.", "Dy is calculated as trivalent, with its 4f electrons held in the core, so their moment and levels are left out. Its PAW file is pslibrary's, regenerated with an added f projector that was set by agreement with VASP."], "values": {"unscreened_plasma_energy_of_free_electrons_eV": 1.88, "least_unscreened_plasma_energy_over_polarisations_eV": 1.54, "polarisation_of_plasmon_and_onset": "along a", "lowest_plasmon_eV": 13.3, "interband_onset_eV": null, "reflectance_percent": {"450 nm": 51, "550 nm": 54, "633 nm": 57, "650 nm": 58}, "permittivity_at_633_nm": {"ε1": -4.0, "ε2": 20}, "interband_ε2": {"0.5 eV": 61, "0.75 eV": 48, "1 eV": 39, "1.25 eV": 32, "1.5 eV": 27, "2 eV": 20, "3 eV": 12, "5 eV": 5.5}, "plasmonic_quality_−ε1/ε2_at_633_nm": 0.2, "colour_CIELAB": {"L*": 79, "a*": 1, "b*": 4, "C*": 4}, "sunlight_absorbed_by_an_opaque_piece_percent": 42, "daylight_through_a_10_nm_film_percent": 26, "width_of_hyperbolic_range_eV": 0.0, "absorption_of_a_small_sphere_in_water_um2_per_um3": {"400 to 700 nm": 18, "700 to 1350 nm": 5.0}, "mean_interband_ε2_from_800_to_2500_nm": 40}, "structure": {"cell": {"a": 9.201, "b": 9.587, "c": 9.855}, "sites": [["Dy", "8l", 0, 0.304, 0.234], ["Dy", "8m", 0.1929, 0, 0.1725], ["Dy", "8n", 0.2861, 0.3208, 0], ["Ni", "4g", 0, 0.1503, 0], ["Ni", "4i", 0, 0, 0.3775], ["Ga", "2b", 0, 0.5, 0.5], ["Ga", "2d", 0.5, 0, 0.5]], "relaxed_in": "r²SCAN", "starting_structure": "a calculated one from the Materials Project"}, "ground_state": {"method": "r²SCAN", "program": "our DFT code", "energy_above_hull_meV_per_atom": 4, "magnetic_order_without_4f_moments": "none"}, "notes_on_the_results": {"notes": ["The free electrons' plasma energy is 1.88 eV (2.1 along a, 1.5 along b and 1.9 along c). The plasmon is given for light polarised along a, where the crystal conducts best. That polarisation's ε₁ first rises through zero at 0.75 eV, but with an ε₂ of 40 that is too damped to count as a plasmon. The lowest zero that is sharp, or has little loss, is the plasmon at 13.30 eV.", "For light polarised along a, the ε₂ of the transitions between bands is already over 1 at 0.3 eV, the lowest energy that is looked at, so no onset is given. A clear window, in which it stays under 1 just above the plasmon, is looked for only where the plasmon lies under 5 eV.", "At 633 nm, by axis, ε is 0.22 + 18i along a, −4.3 + 18i along b and −8.0 + 25i along c. Depending on the polarisation, it reflects 52% along a, 57% along b and 64% along c, a contrast of 12 points.", "The absorption of a small sphere of it in water has no strong, clear peak between 0.5 and 5 eV, but rises to 97 μm² per μm³ by 5 eV. The sphere's plasmon needs ε₁ near −3.5 and a small ε₂.", "From 0.88 eV to 1.40 eV, ε₁ is negative for one polarisation and positive for another, and that is the widest of several such stretches. But to count as hyperbolic it has to be larger in size than ε₂ in both, and no such range is 0.05 eV wide. Within that stretch it comes nearest at 1.12 eV, where ε is 1.4 + 29i along a, −7.1 + 35i along b and 5.9 + 40i along c."]}, "run_times": {"this_property": ["Our DFT code, r²SCAN single point with independent-particle optics (18 atoms, 192 k-points, 201 empty bands, k·p interpolation between the k-points): 44 min on 16 vCPUs (AMD EPYC)."]}}